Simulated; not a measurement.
{"material": "amorphous Sn₇₁Zn₂₂Ga₇ oxide", "family": "amorphous oxide semiconductors", "design": {"base": "Sn", "second": "Zn", "second_percent": 22, "third": "Ga", "third_percent": 7, "fourth": null, "fourth_percent": 0}, "nominal_atomic_percent": {"Ga": 2.55, "O": 63.57, "Sn": 25.87, "Zn": 8.01}, "method": "One cell of this glass, which learned potentials quenched from the melt and DFT then relaxed. One cell's values scatter about the glass's. Springs kept the hot anions from pairing. So fast a quench leaves more disorder than a real glass has, and the composition may really crystallise or unmix. VASP then calculated the cells in r²SCAN+rVV10 at one k-point, without spin. A cell counts as relaxed if no force is over 0.15 eV/Å. A learned potential proposes how the ions follow a strain or a field, and directions in which it slides are pinned. That can leave one cell's modulus a fifth too high. The moduli are Voigt's averages, an upper bound. Neighbours are counted within 1.32 times the cation's usual distance to its three nearest anions, and their means are over the cations. The mean bond length averages each kind of bond's median. The formation energy is from the elements' crystals and molecules, whose runs had their own cutoff and k-meshes, with no correction. The electrons' responses are plain r²SCAN's. The spectrum is of independent electrons on a finer mesh, with the empty bands raised by HSE06's shift. Tauc's line is fitted where α is 30,000 to 200,000 per cm, and no gap is given where it ends well below the cells' lowest transitions. The index is at 633 nm, from ε∞ in a finite field, with that spectrum's dispersion.", "check_against_measurements": {"summary": "Against measurements on dense films and bulk glasses of oxides and oxynitrides, this method's mean error, and its root-mean-square error in a change, were: density 1% low and 5% (45 cases); Young's modulus 18% low and 21% (29 cases); index 1% high and 3% (34 cases); dielectric constant κ 3% low and 37% (76 cases); Tauc gap 13% low and 23% (31 cases, and 1 with no value). Over amorphous materials of all sorts, they were 1% high and 2% for 50 bond lengths, and 1% high and 13% for 53 coordination numbers. No formation energy or thermal conductivity was compared.", "properties": {"density": {"bar": "met", "least_change_taken_as_resolved": "12%"}, "Young's modulus": {"bar": "missed, with an error in a change of 21% (23% among films), against a bar of 11% and 64% for predicting no change", "least_change_taken_as_resolved": "26%"}, "refractive index": {"bar": "missed, with an error in a change of 4.1% among films, against a bar of 3.5% and 19% for predicting no change", "least_change_taken_as_resolved": "7%"}, "dielectric constant κ": {"bar": "missed, with an error in a change of 37% (45% among films), against a bar of 15% and 90% for predicting no change", "least_change_taken_as_resolved": "57%"}, "mean bond length": {"bar": "missed, with an error in a change of 2.7% among films, against a bar of 2% and 22% for predicting no change", "least_change_taken_as_resolved": "4%"}, "mean coordination number": {"bar": "missed, with an error in a change of 13% (15% among films), against a bar of 10% and 69% for predicting no change", "least_change_taken_as_resolved": "17%"}}}, "atoms_in_the_cell": {"Ga": 2, "O": 63, "Sn": 26, "Zn": 8}, "density_g_per_cm3": 6.304, "youngs_modulus_gpa": 121.842, "mean_coordination": 5.5, "mean_bond_length_angstrom": 2.039, "formation_energy_ev_per_atom": -1.739, "bulk_modulus_gpa": 109.455, "shear_modulus_gpa": 46.347, "failures": [], "structure_from_the_learned_potential": {"cubic_cell_side_angstrom": 10.798, "positions_angstrom": {"Ga": [[8.33, 3.196, 2.748], [2.573, 5.561, 3.827]], "O": [[3.318, 7.288, 6.689], [5.704, 4.866, 6.843], [1.711, 1.104, 5.218], [4.998, 9.214, 2.241], [1.627, 4.361, 2.837], [8.024, 2.927, 7.728], [8.272, 10.379, 9.892], [3.237, 7.971, 0.164], [4.614, 5.553, 9.214], [1.294, 10.359, 9.609], [5.636, 8.018, 6.02], [4.843, 2.601, 9.319], [0.256, 6.488, 1.034], [6.833, 7.548, 3.444], [2.712, 8.723, 4.22], [0.972, 8.618, 2.369], [3.964, 2.844, 3.831], [2.832, 10.359, 1.308], [8.544, 7.852, 5.588], [8.971, 1.489, 2.671], [1.268, 6.305, 4.874], [3.157, 10.182, 7.332], [9.262, 4.196, 1.456], [10.547, 6.138, 7.921], [10.148, 2.161, 5.56], [6.092, 9.214, 10.729], [4.79, 8.435, 8.591], [1.957, 5.209, 10.253], [10.107, 8.165, 10.183], [6.588, 1.044, 0.69], [9.65, 1.77, 10.525], [7.819, 10.487, 5.406], [9.878, 7.057, 3.327], [10.431, 9.996, 4.359], [8.83, 8.97, 7.906], [8.277, 7.052, 0.973], [7.02, 2.611, 4.976], [7.019, 7.197, 8.433], [4.845, 10.584, 4.959], [3.954, 10.779, 9.796], [6.771, 3.749, 1.84], [10.417, 10.355, 0.797], [1.995, 2.492, 0.017], [8.534, 5.347, 6.249], [6.658, 5.075, 4.107], [4.818, 2.13, 6.396], [8.303, 9.446, 1.889], [4.085, 4.182, 1.0], [1.289, 1.567, 2.38], [10.42, 0.142, 7.478], [1.668, 7.604, 8.789], [5.811, 6.332, 1.047], [0.455, 8.355, 6.299], [2.488, 1.92, 8.012], [7.083, 3.802, 10.062], [4.304, 1.683, 1.436], [0.191, 3.033, 8.338], [6.134, 0.077, 7.824], [3.403, 6.576, 2.364], [9.281, 5.151, 9.85], [9.212, 4.286, 4.008], [4.155, 5.425, 4.632], [2.247, 4.727, 7.371]], "Sn": [[5.157, 6.686, 7.59], [9.974, 8.199, 1.454], [0.812, 1.651, 6.871], [4.856, 10.66, 0.793], [6.701, 8.188, 1.536], [9.482, 9.651, 6.1], [2.801, 2.919, 2.082], [8.655, 3.418, 5.852], [3.851, 6.028, 0.184], [0.265, 6.392, 9.854], [1.469, 6.557, 6.963], [7.769, 5.203, 0.564], [4.34, 1.024, 8.074], [5.609, 2.863, 0.442], [6.811, 9.226, 8.804], [8.3, 6.222, 4.42], [5.316, 3.832, 5.115], [2.995, 8.561, 2.165], [10.112, 9.93, 9.254], [0.65, 8.22, 4.317], [2.956, 9.081, 9.15], [2.117, 3.624, 9.028], [9.197, 3.223, 9.302], [3.927, 9.044, 5.826], [8.559, 0.498, 0.953], [1.287, 0.667, 0.561]], "Zn": [[5.353, 6.131, 3.161], [0.051, 1.095, 3.871], [6.081, 3.783, 8.331], [10.683, 5.112, 2.364], [6.398, 0.851, 5.858], [6.903, 8.909, 4.86], [8.724, 6.866, 7.501], [3.572, 1.249, 4.867]]}}, "structure_relaxed_by_dft": {"cubic_cell_side_angstrom": 10.781, "positions_angstrom": {"Ga": [[8.242, 3.185, 2.828], [2.569, 5.548, 3.822]], "O": [[3.306, 7.267, 6.676], [5.71, 4.857, 6.813], [1.725, 1.1, 5.197], [4.987, 9.207, 2.245], [1.62, 4.343, 2.831], [8.018, 2.895, 7.709], [8.255, 10.384, 9.882], [3.238, 7.968, 0.158], [4.617, 5.527, 9.191], [1.285, 10.352, 9.594], [5.631, 7.99, 6.003], [4.844, 2.591, 9.298], [0.233, 6.451, 1.047], [6.815, 7.543, 3.443], [2.709, 8.719, 4.212], [0.975, 8.595, 2.355], [3.965, 2.847, 3.819], [2.818, 10.348, 1.293], [8.519, 7.843, 5.606], [8.948, 1.489, 2.69], [1.256, 6.299, 4.862], [3.152, 10.174, 7.307], [9.206, 4.144, 1.483], [10.517, 6.118, 7.907], [10.151, 2.165, 5.546], [6.081, 9.195, 10.709], [4.778, 8.424, 8.568], [1.954, 5.209, 10.227], [10.087, 8.159, 10.175], [6.578, 1.04, 0.714], [9.664, 1.753, 10.517], [7.825, 10.489, 5.378], [9.851, 7.084, 3.339], [10.425, 9.991, 4.348], [8.807, 8.969, 7.898], [8.258, 7.025, 0.991], [7.063, 2.618, 4.9], [7.005, 7.178, 8.448], [4.864, 10.554, 4.94], [3.962, 10.766, 9.773], [6.715, 3.737, 1.849], [10.397, 10.335, 0.83], [1.989, 2.49, 0.007], [8.506, 5.34, 6.254], [6.673, 5.062, 4.06], [4.853, 2.134, 6.369], [8.28, 9.429, 1.887], [4.068, 4.175, 0.986], [1.281, 1.569, 2.379], [10.406, 0.148, 7.461], [1.65, 7.599, 8.776], [5.792, 6.326, 1.043], [0.459, 8.356, 6.294], [2.505, 1.924, 7.976], [7.081, 3.78, 10.046], [4.291, 1.674, 1.444], [0.194, 3.015, 8.325], [6.135, 0.075, 7.8], [3.38, 6.568, 2.357], [9.274, 5.127, 9.851], [9.238, 4.31, 4.01], [4.163, 5.422, 4.625], [2.224, 4.713, 7.339]], "Sn": [[5.151, 6.67, 7.574], [9.955, 8.178, 1.464], [0.828, 1.637, 6.85], [4.847, 10.642, 0.791], [6.686, 8.177, 1.535], [9.468, 9.636, 6.087], [2.792, 2.912, 2.071], [8.67, 3.423, 5.854], [3.84, 6.02, 0.175], [0.255, 6.382, 9.845], [1.454, 6.549, 6.95], [7.755, 5.174, 0.581], [4.347, 1.025, 8.054], [5.592, 2.851, 0.436], [6.803, 9.214, 8.791], [8.289, 6.231, 4.42], [5.326, 3.826, 5.082], [2.988, 8.557, 2.159], [10.087, 9.924, 9.241], [0.649, 8.217, 4.308], [2.944, 9.075, 9.133], [2.119, 3.616, 9.006], [9.186, 3.202, 9.294], [3.923, 9.023, 5.816], [8.544, 0.501, 0.974], [1.266, 0.675, 0.562]], "Zn": [[5.333, 6.132, 3.146], [0.024, 1.106, 3.845], [6.087, 3.775, 8.308], [10.646, 5.048, 2.377], [6.41, 0.864, 5.838], [6.87, 8.926, 4.846], [8.701, 6.85, 7.513], [3.58, 1.242, 4.852]]}}, "run_times": ["melt and quench on the learned potential PET-MAD-S 1.6 (with VASP's single points, to correct its pressure), 6 runs (99 to 101 atoms): 3,011 to 4,597 s each on 16 vCPUs (AMD EPYC, Intel Xeon).", "r²SCAN+rVV10 relaxation in VASP, 6 runs (99 to 101 atoms): 569 to 3,621 s each on 16 vCPUs (AMD EPYC, Intel Xeon).", "r²SCAN response to a field in VASP, 4 runs (99 to 101 atoms): 1,132 to 4,166 s each on 16 vCPUs (AMD EPYC, Intel Xeon).", "r²SCAN+rVV10 force constants in VASP, 4 runs (99 to 101 atoms): 1,377 to 2,227 s each on 16 vCPUs (AMD EPYC, Intel Xeon).", "r²SCAN+rVV10 elastic constants in VASP, 6 runs (99 to 101 atoms): 2,306 to 3,192 s each on 16 vCPUs (AMD EPYC, Intel Xeon).", "HSE06 levels in VASP, 4 runs (99 to 101 atoms): 235 to 407 s each on 16 vCPUs (AMD EPYC, Intel Xeon).", "r²SCAN optical spectrum in VASP, 4 runs (99 to 101 atoms): 1,303 to 1,786 s each on 16 vCPUs (AMD EPYC, Intel Xeon)."]}